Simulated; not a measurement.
{"series": "Crystals of Pt with 2 ligands bound by 1 N and 1 O", "what_changes": "the ligands, or the crystal's form", "about": "These values are gathered from the members' own records, and the series may have further members that aren't given here. A pair of members is compared in the methods that have both. The methods disagree on it if two put it in opposite orders, each by more than any stated margin, and it's otherwise too close to tell if one is within that margin. Signs are counted likewise. A percentage is null where the mean size is within the margin. Agreement between methods doesn't show that they're right.", "quantities": [{"quantity": "the static energy of sublimation, in kJ/mol", "methods_and_checks": ["Plane-wave PAW DFT in VASP 6.6.1, at 520 eV, without spin–orbit coupling. rev-vdW-DF2 relaxed the crystal, with its cell and in its starting symmetry unless a mode at Γ proved clearly unstable, and the free molecule. r²SCAN-D4, r²SCAN+rVV10 and, in all but the dearest crystals, PBE0-D4 are single points on those structures. The compound is taken to stay this crystal and to evaporate whole: melting, other crystal forms, the loss of a ligand and decomposition weren't calculated, so a value doesn't show that it can be sublimed. In a check against measurements, rev-vdW-DF2 met our marks for enthalpies and temperatures, but missed our mark for changes between like compounds. They're mostly halides, carbonyls, cyclopentadienyls and β-diketonates, with no amide or alkoxide. Some vibrations, single points and gases' shapes were redone after its first scores. On 69 measured crystals the enthalpy's mean error was 13% in rev-vdW-DF2, 13% in r²SCAN-D4, 19% in r²SCAN+rVV10 and 11% in PBE0-D4, with biases of +8%, +3%, +17% and +3%. Part of that is the measurements', as two of one compound differ by 13% on average, in the 39 that have several. In rev-vdW-DF2 the change between 92 like pairs was off by 14 kJ/mol (81% of its mean size), with the right sign in 40 of the 53 changes of 10 kJ/mol or more. On 29, the kelvins at which a measured pressure is reached were off by 8%, 12%, 8% and 12%, in that order of methods, and the pressures by a mean 1.0, 1.6, 1.0 and 1.7 powers of ten. For the 16 metal-organics, hypothetical packings included, log10 of the calculated pressure over the measured one averaged +1.2, +1.9, +0.1 and +2.4, and 9 M(acac)3's entropies of sublimation were 12 to 20% too high, which r²SCAN+rVV10's high enthalpies offset. Hypothetical packings were off by 24% in 25 enthalpies and 15% in 6 temperatures, in rev-vdW-DF2. The worst temperature, ZrBr4's, was off by -44%."], "members": [{"member": "Pt(C8H8NO)2 (C8H8NO is CC([O-])=Cc1ccccn1) in P2_1/c, hypothetical, packed as its analogue in COD 4327863", "note": "One k-point may be too few for the crystal's vibrations (its gap is 1.8 eV, and their cell has forces of up to 0.05 eV/Å), so the entropy and its lowest modes are less sure.", "rev-vdW-DF2": 150.4, "r²SCAN-D4": 146.2, "r²SCAN+rVV10": 161.0, "PBE0-D4": 145.4}, {"member": "Pt(C8H5F3NO)2 (C8H5F3NO is [O-]C(=Cc1ccccn1)C(F)(F)F) in P-1, COD 4327864", "rev-vdW-DF2": 146.2, "r²SCAN-D4": 143.3, "r²SCAN+rVV10": 162.9, "PBE0-D4": 141.1}, {"member": "Pt(C9H5F5NO)2 (C9H5F5NO is [O-]C(=Cc1ccccn1)C(F)(F)C(F)(F)F) in P2_1/c, hypothetical, packed as its analogue in COD 4327862", "note": "Free Pt(C9H5F5NO)2 has 1 mode under 15 cm⁻¹ in size. Unless it's only a group's turning, such a mode swings too far in the harmonic model, and each may overstate the pressure two to four times.", "rev-vdW-DF2": 156.6, "r²SCAN-D4": 152.9, "r²SCAN+rVV10": 177.1, "PBE0-D4": 149.2}, {"member": "Pt(C8H8F6NO2)2 (C8H8F6NO2 is COCCN=C(C=C([O-])C(F)(F)F)C(F)(F)F) in P-1, hypothetical, packed as its analogue in COD 7204520", "note": "Free Pt(C8H8F6NO2)2 has 1 mode under 15 cm⁻¹ in size. Unless it's only a group's turning, such a mode swings too far in the harmonic model, and each may overstate the pressure two to four times.", "rev-vdW-DF2": 142.2, "r²SCAN-D4": 136.9, "r²SCAN+rVV10": 168.9, "PBE0-D4": 118.7}, {"member": "Pt(C9H12F6NO2)2 (C9H12F6NO2 is COCCN=C(C)CC([O-])(C(F)(F)F)C(F)(F)F) in P-1, hypothetical, packed as its analogue in COD 7204521", "rev-vdW-DF2": 165.7, "r²SCAN-D4": 154.5, "r²SCAN+rVV10": 187.4, "PBE0-D4": 139.7}, {"member": "Pt(C10H5F7NO)2 (C10H5F7NO is [O-]C(=Cc1ccccn1)C(F)(F)C(F)(F)C(F)(F)F) in P2_1/c, hypothetical, packed as its analogue in COD 4327865", "note": "Free Pt(C10H5F7NO)2 has 2 modes under 15 cm⁻¹ in size. Unless it's only a group's turning, such a mode swings too far in the harmonic model, and each may overstate the pressure two to four times.", "rev-vdW-DF2": 163.2, "r²SCAN-D4": 157.3, "r²SCAN+rVV10": 185.5, "PBE0-D4": 152.1}], "agreement": {"margin": 2.0, "all methods": {"on_each_member's_sign": {"agree": 6, "disagree": 0}, "on_each_pair's_order": {"agree": 8, "disagree": 5, "too_close_to_tell": 2}}, "r²SCAN-D4 against rev-vdW-DF2": {"on_each_member's_sign": {"agree": 6, "disagree": 0}, "on_each_pair's_order": {"agree": 13, "disagree": 1, "too_close_to_tell": 1}, "mean_difference": -5.53, "mean_absolute_difference_as_percent_of_the_mean_size": 3.6, "mean_absolute_difference_in_changes_between_members_as_percent_of_their_mean_size": 28.2}, "r²SCAN+rVV10 against rev-vdW-DF2": {"on_each_member's_sign": {"agree": 6, "disagree": 0}, "on_each_pair's_order": {"agree": 11, "disagree": 2, "too_close_to_tell": 2}, "mean_difference": 19.8, "mean_absolute_difference_as_percent_of_the_mean_size": 12.8, "mean_absolute_difference_in_changes_between_members_as_percent_of_their_mean_size": 56.4}, "PBE0-D4 against rev-vdW-DF2": {"on_each_member's_sign": {"agree": 6, "disagree": 0}, "on_each_pair's_order": {"agree": 11, "disagree": 3, "too_close_to_tell": 1}, "mean_difference": -13.0, "mean_absolute_difference_as_percent_of_the_mean_size": 8.4, "mean_absolute_difference_in_changes_between_members_as_percent_of_their_mean_size": 93.8}}}, {"quantity": "the temperature at which the crystal's vapour pressure is 133 Pa, in K", "methods_and_checks": ["Plane-wave PAW DFT in VASP 6.6.1, at 520 eV, without spin–orbit coupling. rev-vdW-DF2 relaxed the crystal, with its cell and in its starting symmetry unless a mode at Γ proved clearly unstable, and the free molecule. r²SCAN-D4, r²SCAN+rVV10 and, in all but the dearest crystals, PBE0-D4 are single points on those structures. The compound is taken to stay this crystal and to evaporate whole: melting, other crystal forms, the loss of a ligand and decomposition weren't calculated, so a value doesn't show that it can be sublimed. Every method shares rev-vdW-DF2's harmonic vibrations. The crystal has no thermal expansion or disorder, which overstates the entropy of sublimation and the pressure. The gas is ideal, with one conformer and any mirror image. Above its melting point the real pressure is the liquid's, which is lower. In a check against measurements, rev-vdW-DF2 met our marks for enthalpies and temperatures, but missed our mark for changes between like compounds. They're mostly halides, carbonyls, cyclopentadienyls and β-diketonates, with no amide or alkoxide. Some vibrations, single points and gases' shapes were redone after its first scores. On 69 measured crystals the enthalpy's mean error was 13% in rev-vdW-DF2, 13% in r²SCAN-D4, 19% in r²SCAN+rVV10 and 11% in PBE0-D4, with biases of +8%, +3%, +17% and +3%. Part of that is the measurements', as two of one compound differ by 13% on average, in the 39 that have several. In rev-vdW-DF2 the change between 92 like pairs was off by 14 kJ/mol (81% of its mean size), with the right sign in 40 of the 53 changes of 10 kJ/mol or more. On 29, the kelvins at which a measured pressure is reached were off by 8%, 12%, 8% and 12%, in that order of methods, and the pressures by a mean 1.0, 1.6, 1.0 and 1.7 powers of ten. For the 16 metal-organics, hypothetical packings included, log10 of the calculated pressure over the measured one averaged +1.2, +1.9, +0.1 and +2.4, and 9 M(acac)3's entropies of sublimation were 12 to 20% too high, which r²SCAN+rVV10's high enthalpies offset. Hypothetical packings were off by 24% in 25 enthalpies and 15% in 6 temperatures, in rev-vdW-DF2. The worst temperature, ZrBr4's, was off by -44%."], "members": [{"member": "Pt(C8H8NO)2 (C8H8NO is CC([O-])=Cc1ccccn1) in P2_1/c, hypothetical, packed as its analogue in COD 4327863", "note": "One k-point may be too few for the crystal's vibrations (its gap is 1.8 eV, and their cell has forces of up to 0.05 eV/Å), so the entropy and its lowest modes are less sure.", "rev-vdW-DF2": 488.0, "r²SCAN-D4": 474.0, "r²SCAN+rVV10": 524.0, "PBE0-D4": 471.0}, {"member": "Pt(C8H5F3NO)2 (C8H5F3NO is [O-]C(=Cc1ccccn1)C(F)(F)F) in P-1, COD 4327864", "rev-vdW-DF2": 474.0, "r²SCAN-D4": 464.0, "r²SCAN+rVV10": 531.0, "PBE0-D4": 456.0}, {"member": "Pt(C9H5F5NO)2 (C9H5F5NO is [O-]C(=Cc1ccccn1)C(F)(F)C(F)(F)F) in P2_1/c, hypothetical, packed as its analogue in COD 4327862", "note": "Free Pt(C9H5F5NO)2 has 1 mode under 15 cm⁻¹ in size. Unless it's only a group's turning, such a mode swings too far in the harmonic model, and each may overstate the pressure two to four times.", "rev-vdW-DF2": 467.0, "r²SCAN-D4": 455.0, "r²SCAN+rVV10": 531.0, "PBE0-D4": 444.0}, {"member": "Pt(C8H8F6NO2)2 (C8H8F6NO2 is COCCN=C(C=C([O-])C(F)(F)F)C(F)(F)F) in P-1, hypothetical, packed as its analogue in COD 7204520", "note": "Free Pt(C8H8F6NO2)2 has 1 mode under 15 cm⁻¹ in size. Unless it's only a group's turning, such a mode swings too far in the harmonic model, and each may overstate the pressure two to four times.", "rev-vdW-DF2": 410.0, "r²SCAN-D4": 394.0, "r²SCAN+rVV10": 491.0, "PBE0-D4": 339.0}, {"member": "Pt(C9H12F6NO2)2 (C9H12F6NO2 is COCCN=C(C)CC([O-])(C(F)(F)F)C(F)(F)F) in P-1, hypothetical, packed as its analogue in COD 7204521", "rev-vdW-DF2": 498.0, "r²SCAN-D4": 462.0, "r²SCAN+rVV10": 567.0, "PBE0-D4": 415.0}, {"member": "Pt(C10H5F7NO)2 (C10H5F7NO is [O-]C(=Cc1ccccn1)C(F)(F)C(F)(F)C(F)(F)F) in P2_1/c, hypothetical, packed as its analogue in COD 4327865", "note": "Free Pt(C10H5F7NO)2 has 2 modes under 15 cm⁻¹ in size. Unless it's only a group's turning, such a mode swings too far in the harmonic model, and each may overstate the pressure two to four times.", "rev-vdW-DF2": 509.0, "r²SCAN-D4": 490.0, "r²SCAN+rVV10": 582.0, "PBE0-D4": 473.0}], "agreement": {"margin": 5.0, "all methods": {"on_each_member's_sign": {"agree": 6, "disagree": 0}, "on_each_pair's_order": {"agree": 8, "disagree": 5, "too_close_to_tell": 2}}, "r²SCAN-D4 against rev-vdW-DF2": {"on_each_member's_sign": {"agree": 6, "disagree": 0}, "on_each_pair's_order": {"agree": 13, "disagree": 1, "too_close_to_tell": 1}, "mean_difference": -17.8, "mean_absolute_difference_as_percent_of_the_mean_size": 3.8, "mean_absolute_difference_in_changes_between_members_as_percent_of_their_mean_size": 25.4}, "r²SCAN+rVV10 against rev-vdW-DF2": {"on_each_member's_sign": {"agree": 6, "disagree": 0}, "on_each_pair's_order": {"agree": 12, "disagree": 2, "too_close_to_tell": 1}, "mean_difference": 63.3, "mean_absolute_difference_as_percent_of_the_mean_size": 13.4, "mean_absolute_difference_in_changes_between_members_as_percent_of_their_mean_size": 46.2}, "PBE0-D4 against rev-vdW-DF2": {"on_each_member's_sign": {"agree": 6, "disagree": 0}, "on_each_pair's_order": {"agree": 11, "disagree": 3, "too_close_to_tell": 1}, "mean_difference": -41.3, "mean_absolute_difference_as_percent_of_the_mean_size": 8.7, "mean_absolute_difference_in_changes_between_members_as_percent_of_their_mean_size": 83.4}}}]}